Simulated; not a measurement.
{"formula": "SrMg2CrN4", "space_group": "Pmn2_1", "property": "electric field gradients and quadrupole couplings", "method": {"name": "r²SCAN", "program": "dft", "known_error": "In our tests on 74 crystals, 83 quadrupole couplings of various elements lay typically 10% from the measured ones, and within 25% four times in five, though small ones can be far off."}, "notes": ["The gradients are for atoms at rest. Vzz is the tensor's principal value of largest size. A coupling is the size of eQVzz/h, for the isotope's tabulated quadrupole moment Q (Stone, IAEA, INDC(NDS)-0833, 2021). A site's number counts its element's sites in the structure's order.", "The remaining notes are on the crystal's structure and ground state.", "The gap in r²SCAN is typically 20 to 30% too narrow, by our tests."], "caution": "Some of these results are doubtful; see the notes after them.", "structure": {"cell": {"a": 7.235, "b": 5.597, "c": 5.391}, "sites": [["Sr", "2a", 0, 0.1592, 0], ["Mg", "4b", 0.2433, 0.333, 0.4862], ["Cr", "2a", 0, 0.8011, 0.4772], ["N", "2a", 0, 0.1175, 0.512], ["N", "2a", 0, 0.739, 0.1604], ["N", "4b", 0.1924, 0.6755, 0.6116]], "relaxed_in": "r²SCAN", "starting_structure": "a calculated one from the Alexandria database"}, "values": {"sites": {"Sr": {"Vzz_1e21_V_per_m2": 4.78, "asymmetry": 0.17, "isotope": "87Sr", "quadrupole_coupling_size_MHz": 35.3, "highest_NQR_line_MHz": 5.87}, "Mg": {"Vzz_1e21_V_per_m2": 1.14, "asymmetry": 0.44, "isotope": "25Mg", "quadrupole_coupling_size_MHz": 5.51, "highest_NQR_line_MHz": 1.6}, "Cr": {"Vzz_1e21_V_per_m2": -2.9, "asymmetry": 0.03, "isotope": "53Cr", "quadrupole_coupling_size_MHz": 10.5, "highest_NQR_line_MHz": 5.26}, "N1": {"Vzz_1e21_V_per_m2": -0.9, "asymmetry": 0.81, "Vzz_axis": "along c", "isotope": "14N", "quadrupole_coupling_size_MHz": 0.444, "highest_NQR_line_MHz": 0.423}, "N2": {"Vzz_1e21_V_per_m2": 0.45, "asymmetry": 0.47, "Vzz_axis": "at 17° to its shortest bond (to Cr)", "isotope": "14N", "quadrupole_coupling_size_MHz": 0.223, "highest_NQR_line_MHz": 0.193}, "N3": {"Vzz_1e21_V_per_m2": -0.8, "asymmetry": 0.35, "Vzz_axis": "at 78° to its shortest bond (to Cr)", "isotope": "14N", "quadrupole_coupling_size_MHz": 0.395, "highest_NQR_line_MHz": 0.33}}}, "ground_state": {"method": "r²SCAN", "program": "dft", "energy_above_hull_meV_per_atom": 43, "magnetic_order": "none"}, "notes_on_the_results": {"notes": ["By Löwdin's projections, N1's p orbital along the axis of Vzz holds 1.49 electrons, and the two across it 1.46 each on average; N2's p orbital along the axis of Vzz holds 1.39 electrons, and the two across it 1.49 each on average; N3's p orbital along the axis of Vzz holds 1.49 electrons, and the two across it 1.45 each on average. These counts move charge from anions to cations, so they compare only between sites with like neighbours, and to about 0.03 electron. In our tests an imbalance of under 0.2 electron followed the gradient poorly.", "Where the asymmetry is near 1, Vzz's sign and axis say little."]}, "run_times": {"this_property": ["r²SCAN single point with electric field gradients (16 atoms, 200 k-points): 20 s on 4 vCPUs (AMD EPYC).", "r²SCAN single point (16 atoms, 200 k-points): 39 s on 4 vCPUs (AMD EPYC).", "Together these used 3.9 vCPU-minutes."]}}